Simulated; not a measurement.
{"formula": "Ba4Sr4Mg", "space_group": "I4/m", "property": "Bader charges", "method": {"name": "r²SCAN, with Bader's analysis of the density", "program": "our DFT code", "known_error": "In our tests on over 100 crystals, our DFT code's and VASP's mean charges of an element differed by 0.01 e in the median, and by about 0.3 e at most, in perchlorates, where our DFT code's match a calculation with all the electrons."}, "notes": ["A Bader charge is not an oxidation state: in a salt it's usually smaller, and in an alloy it also counts how the atoms share the space.", "Our own script averages the atoms' charges, and gives any maximum of the density on a bond between two like atoms of a non-metal or metalloid to those atoms.", "Electrons between the atoms, as in an electride, count as an atom's unless the density has a maximum there."], "caution": "The crystal's structure or ground state is in some doubt; see the notes after the results.", "values": {"mean_charges_e": {"Ba": 0.62, "Sr": -0.23, "Mg": -1.58}, "mean_basin_volumes_Å3": {"Ba": 49.2, "Sr": 63.4, "Mg": 63.7}}, "structure": {"cell": {"a": 15.189, "c": 4.455}, "sites": [["Ba", "8h", 0.3377, 0.3746, 0], ["Sr", "8h", 0.0473, 0.3436, 0], ["Mg", "2a", 0, 0, 0]], "relaxed_in": "r²SCAN", "starting_structure": "a calculated one from the Alexandria database"}, "ground_state": {"method": "r²SCAN", "program": "our DFT code", "energy_above_hull_meV_per_atom": 50, "magnetic_order": "none", "kind_of_order_is_decided_in_this_method": false}, "notes_on_the_results": {"notes": ["The remaining notes are on the crystal's structure and ground state.", "The crystal's relaxation moved far from the starting structure.", "Another structure of this formula, one from Alexandria in space group I4/mmm, lies 18 meV per atom below the crystal.", "A rougher run with a net moment of 1 μB held in the primitive cell lay 26 meV per atom lower, so a state with moments probably lies lower."]}, "run_times": {"this_property": ["Our DFT code, r²SCAN single point with Bader charges (9 atoms, 192 k-points): 30 s on 4 vCPUs (AMD EPYC)."]}}